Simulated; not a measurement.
{"formula": "BaIrGe3", "space_group": "I4mm", "property": "Bader charges", "method": {"name": "r²SCAN, with Bader's analysis of the density", "program": "our DFT code", "known_error": "In our tests on over 100 crystals, our DFT code's and VASP's mean charges of an element differed by 0.01 e in the median, and by about 0.3 e at most, in perchlorates, where our DFT code's match a calculation with all the electrons."}, "notes": ["Sites are numbered by element in the order of the structure's list, and are given only where an element's atoms differ by 0.05 e or more.", "A Bader charge is not an oxidation state: in a salt it's usually smaller, and in an alloy it also counts how the atoms share the space.", "Our own script averages the atoms' charges, and gives any maximum of the density on a bond between two like atoms of a non-metal or metalloid to those atoms.", "Electrons between the atoms, as in an electride, count as an atom's unless the density has a maximum there.", "The values leave out spin–orbit coupling."], "values": {"mean_charges_e": {"Ba": 1.24, "Ir": -1.08, "Ge": -0.05}, "charges_of_unlike_sites_e": {"Ge1": -0.21, "Ge2": 0.02}, "mean_basin_volumes_Å3": {"Ba": 23.8, "Ir": 23.9, "Ge": 19.6}}, "structure": {"cell": {"a": 4.564, "c": 10.234}, "sites": [["Ba", "2a", 0, 0, 0], ["Ir", "2a", 0, 0, 0.3482], ["Ge", "2a", 0, 0, 0.5882], ["Ge", "4b", 0, 0.5, 0.2473]], "relaxed_in": "r²SCAN", "starting_structure": "a calculated one from the Materials Project"}, "ground_state": {"method": "r²SCAN", "program": "our DFT code", "energy_above_hull_meV_per_atom": 0, "magnetic_order": "none"}, "run_times": {"this_property": ["Our DFT code, r²SCAN single point with Bader charges (5 atoms, 864 k-points): 21 s on 4 vCPUs (Intel Xeon)."]}}